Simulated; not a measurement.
{"formula": "SrSnO3", "space_group": "I4/mcm", "property": "point defect", "of": {"defect": "interstitial Sn"}, "method": {"name": "HSE06 supercell at one k-point, with the atoms held where r²SCAN left them after a search in PBEsol, and corrected for its size", "program": "VASP 6.6.1, with our DFT code for the band gap and the permittivities, and pydefect 0.10.1 for the correction", "known_error": "This sort of defect wasn't checked systematically, but donors' levels deeper than 0.1 eV were 0.3 eV from measured ones on average, and anion vacancies' 0.5 eV."}, "notes": ["Charges from +4 to 0 were calculated, in a supercell of 60 atoms whose images lie 9.9 Å apart. There, at one mean-value k-point, away from Γ, VASP relaxed 19 defect structures with PBEsol, and then, with r²SCAN, the best at each charge that the defect held. A relaxation stops, often at its first step in the second functional, once it is predicted to gain under 4 meV more in the first or 8 meV in the second, and that gain is counted. One that runs out of steps may have up to 50 meV left. The size correction (after Kumagai and Oba) uses a static permittivity of 15.2 to 18.8 by axis.", "VASP then ran HSE06 on four of the defect's structures and on the perfect cell, with the atoms held. Those are the states that were stable in r²SCAN or might become so, and the hybrid hasn't tested any other charge. The valence-band top is the perfect cell's highest level, moved by r²SCAN's step from its k-point to the true top, and the gap of 3.5 eV is HSE06's by our DFT code. These values leave out spin–orbit coupling, which hardly changes the ground state's gap.", "Only its likeliest places were calculated, so a lower one may have been missed. Only the nearest neighbours are listed, so longer bonds may be left out.", "The remaining notes are on the crystal's structure and ground state.", "A real form can lie above another if it is made at high pressure or temperature. DFT can also misrank two forms, as r²SCAN puts rutile above anatase, and hcp Co above bcc.", "The gap in r²SCAN is typically 20 to 30% too narrow, by our tests."], "caution": "Some of these results are doubtful; see the notes after them.", "structure": {"cell": {"a": 5.675, "c": 8.225}, "sites": [["Sr", "4b", 0, 0.5, 0.25], ["Sn", "4c", 0, 0, 0], ["O", "4a", 0, 0, 0.25], ["O", "8h", 0.1979, 0.6979, 0]], "relaxed_in": "r²SCAN", "starting_structure": "a calculated one from the Materials Project"}, "values": {"host_band_gap_eV": 3.48, "stable_charges": [4, 2, 1, 0], "further_charges_may_be_stable": true, "transition_levels": [{"charges": "+4/+2", "above_valence_band_eV": 2.15, "below_conduction_band_eV": 1.33}, {"charges": "+2/+1", "above_valence_band_eV": 3.43, "below_conduction_band_eV": 0.05, "kind": "shallow donor"}, {"charges": "+1/0", "above_valence_band_eV": 3.47, "below_conduction_band_eV": 0.01, "kind": "shallow donor"}]}, "ground_state": {"method": "r²SCAN", "program": "our DFT code", "energy_above_hull_meV_per_atom": 7, "magnetic_order": "none"}, "notes_on_the_results": {"notes": ["As the Fermi level rises through the gap, the defect's charge goes from +4 to +2, then +1, then 0. (+4/+2) lies 2.15 eV above the valence-band top and 1.33 eV below the conduction-band bottom. It takes more than one electron at once (negative U), and there the charge +3 lies 0.40 eV higher. (+2/+1) is shallow: no deeper state of its electron was found, and a hydrogen-like model with a calculated band mass of 0.31 free-electron masses binds it by roughly 0.054 eV. (+1/0) is shallow: no deeper state of its electron was found, and a hydrogen-like model with a calculated band mass of 0.31 free-electron masses binds it by roughly 0.014 eV. No negative state was found to be stable in the gap.", "Counting from the valence-band top, the study from r²SCAN's energies, in the same gap, has (+4/+2) at 2.13 eV; (+2/+1) shallow, about 0.054 eV from the conduction-band bottom by a hydrogen-like model; (+1/0) shallow, about 0.014 eV from the conduction-band bottom by a hydrogen-like model.", "At a charge of +2, it has 4 O at 2.08 to 2.38 Å, and one Sr atom has moved 1.2 Å away from it. At a charge of +4, it has 6 O at 2.02 to 2.17 Å, and one Sr atom has moved 1.1 Å away from it.", "In HSE06 some of the charge is in a band at a charge of +1, so that state is left out.", "No run was made at a negative charge, since the search stops where PBEsol shows no level of the defect's own for more electrons, so such a state isn't ruled out. No search was made for a distortion that traps its electron on the host's atoms, and one so light is taken to stay free.", "These further numbers aren't settled. A state at a charge of +1 isn't counted, since some of the charge is in a band. If it is counted, then by HSE06's own states, at +4, +3, +2 and +1, (+2/+1) lies 0.46 eV inside the conduction band. The energy of so spread an electron depends on the cell. At its one k-point, the perfect crystal's lowest empty level lies 1.03 eV above the conduction-band bottom, and the electron gains up to 0.16 eV by exchange with itself.", "A shallow level's depth isn't the hybrid's own, since the model takes its mass and permittivity from the study in r²SCAN. HSE06 often makes so wide a gap too narrow, by a few tenths of an eV or, in the widest, by over 2 eV, so levels may lie further from one edge or both than is given, and one just inside the true gap may be missed.", "The remaining notes are on the crystal's structure and ground state.", "The crystal lies 7 meV per atom above another structure of this formula, a measured one (COD 9014162) in space group Pnma."]}, "run_times": {"this_property": ["Our DFT code, HSE06 single point with band energies (10 atoms, 75 k-points, bands at 3 k-points): 27 s on 16 vCPUs (AMD EPYC).", "Our DFT code, r²SCAN single point with band energies (10 atoms, 5×5×5 k-mesh, bands at 4 k-points): 6 s on 4 vCPUs (AMD EPYC).", "Our DFT code, r²SCAN DFPT Γ-point phonons, permittivity and Born charges with their ground state (10 atoms, 5×5×5 k-mesh, further k-points of its own for the field's response): 19 s on 16 vCPUs (AMD EPYC).", "pydefect, finite-size charge corrections, 21 runs: 2 to 3 s each on 4 vCPUs, summing to 54 s.", "Its runs, timed or not, include those on the perfect crystal, and the semilocal search for the defect's structures."]}}